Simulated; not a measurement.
{"series": "Core levels of the products of the adsorption of Hf(NEt2)4 on hydroxylated crystalline oxides", "what_changes": "the oxide", "about": "These values are gathered from the members' own records, and the series may have further members that aren't given here. A pair of members is compared in the methods that have both. The methods disagree on it if two put it in opposite orders, each by more than any stated margin, and it's otherwise too close to tell if one is within that margin. Signs are counted likewise. A percentage is null where the mean size is within the margin. Agreement between methods doesn't show that they're right.", "quantities": [{"quantity": "Hf 4f7/2 binding energy from the clean face's vacuum level, in eV", "methods_and_checks": ["Plane-wave PAW DFT in VASP 6.6.1, as the difference of total energies with and without a core hole, corrected on a surface for the hole's periodic images. Each functional takes the same structure, which r²SCAN+rVV10 in our DFT code relaxed, mostly from a learned potential's proposal. Each element's binding energies are tied to one measured line, so the functionals' agreement on their size shows little, and it's their changes between members that test them. The runs have a frozen core, and on our test molecules r²SCAN's 2p shifts of Al, Si, P and S were on average 6 to 7% larger than all-electron PySCF's, by up to 0.6 eV, and some metals' were off by as large a share or more. A small shift whose initial- and final-state parts nearly cancel can be off by a larger one. A member with unlike atoms of an element gives the sort that its note names. Unless the quantity names an element, that atom can be of another element from one member to the next, as the one that binds comes first. Outside metals each face has its own zero, its vacuum level, so a change of binding energy between faces includes that of their potentials, and spectra wouldn't show it as it stands. Members can differ in their site and coverage, and their own records have the known errors."], "members": [{"member": "α-cristobalite SiO₂(101) with 4.9 single silanols per nm²", "note": "4f7/2 of Hf in C16H41HfN4, bonded to 4 N, and to O of the surface; its sort is unchecked against measurements", "r²SCAN": 20.49, "HSE06": 20.5, "PBEsol": 20.14}, {"member": "hydroxylated monoclinic ZrO₂(-111), with 4.5 bridging OH per nm²", "note": "4f7/2 of Hf in C16H41HfN4, bonded to 4 N, and to O of the surface; its sort is unchecked against measurements", "r²SCAN": 20.07, "HSE06": 20.07, "PBEsol": 19.73}, {"member": "hydroxylated monoclinic HfO₂(-111), with 2.3 terminal OH and 2.3 bridging OH per nm²", "note": "4f7/2 of Hf in C16H41HfN4, bonded to 4 N, and to O of the surface; its sort is unchecked against measurements", "r²SCAN": 20.1, "HSE06": 20.07, "PBEsol": 19.77}], "agreement": {"margin": 0.1, "all methods": {"on_each_member's_sign": {"agree": 3, "disagree": 0}, "on_each_pair's_order": {"agree": 2, "disagree": 0, "too_close_to_tell": 1}}, "HSE06 against r²SCAN": {"on_each_member's_sign": {"agree": 3, "disagree": 0}, "on_each_pair's_order": {"agree": 2, "disagree": 0, "too_close_to_tell": 1}, "mean_difference": -0.00667, "mean_absolute_difference_as_percent_of_the_mean_size": 0.1, "mean_absolute_difference_in_changes_between_members_as_percent_of_their_mean_size": 9.5}, "PBEsol against r²SCAN": {"on_each_member's_sign": {"agree": 3, "disagree": 0}, "on_each_pair's_order": {"agree": 2, "disagree": 0, "too_close_to_tell": 1}, "mean_difference": -0.34, "mean_absolute_difference_as_percent_of_the_mean_size": 1.7, "mean_absolute_difference_in_changes_between_members_as_percent_of_their_mean_size": 4.8}}}, {"quantity": "shift from free Hf(NEt2)4's Hf bonded to 4 N, in eV", "methods_and_checks": ["Plane-wave PAW DFT in VASP 6.6.1, as the difference of total energies with and without a core hole, corrected on a surface for the hole's periodic images. Each functional takes the same structure, which r²SCAN+rVV10 in our DFT code relaxed, mostly from a learned potential's proposal. Each element's binding energies are tied to one measured line, so the functionals' agreement on their size shows little, and it's their changes between members that test them. The runs have a frozen core, and on our test molecules r²SCAN's 2p shifts of Al, Si, P and S were on average 6 to 7% larger than all-electron PySCF's, by up to 0.6 eV, and some metals' were off by as large a share or more. A small shift whose initial- and final-state parts nearly cancel can be off by a larger one. A member with unlike atoms of an element gives the sort that its note names. Unless the quantity names an element, that atom can be of another element from one member to the next, as the one that binds comes first. Outside metals each face has its own zero, its vacuum level, so a change of binding energy between faces includes that of their potentials, and spectra wouldn't show it as it stands. Members can differ in their site and coverage, and their own records have the known errors."], "members": [{"member": "α-cristobalite SiO₂(101) with 4.9 single silanols per nm²", "note": "4f7/2 of Hf in C16H41HfN4, bonded to 4 N, and to O of the surface; counted from free Hf(NEt2)4's Hf bonded to 4 N; its sort is unchecked against measurements", "r²SCAN": 0.44, "HSE06": 0.45, "PBEsol": 0.37}, {"member": "hydroxylated monoclinic ZrO₂(-111), with 4.5 bridging OH per nm²", "note": "4f7/2 of Hf in C16H41HfN4, bonded to 4 N, and to O of the surface; counted from free Hf(NEt2)4's Hf bonded to 4 N; its sort is unchecked against measurements", "r²SCAN": 0.02, "HSE06": 0.02, "PBEsol": -0.05}, {"member": "hydroxylated monoclinic HfO₂(-111), with 2.3 terminal OH and 2.3 bridging OH per nm²", "note": "4f7/2 of Hf in C16H41HfN4, bonded to 4 N, and to O of the surface; counted from free Hf(NEt2)4's Hf bonded to 4 N; its sort is unchecked against measurements", "r²SCAN": 0.05, "HSE06": 0.03, "PBEsol": -0.01}], "agreement": {"margin": 0.1, "all methods": {"on_each_member's_sign": {"agree": 1, "disagree": 0, "too_close_to_tell": 2}, "on_each_pair's_order": {"agree": 2, "disagree": 0, "too_close_to_tell": 1}}, "HSE06 against r²SCAN": {"on_each_member's_sign": {"agree": 1, "disagree": 0, "too_close_to_tell": 2}, "on_each_pair's_order": {"agree": 2, "disagree": 0, "too_close_to_tell": 1}, "mean_difference": -0.00333, "mean_absolute_difference_as_percent_of_the_mean_size": 5.9, "mean_absolute_difference_in_changes_between_members_as_percent_of_their_mean_size": 7.1}, "PBEsol against r²SCAN": {"on_each_member's_sign": {"agree": 1, "disagree": 0, "too_close_to_tell": 2}, "on_each_pair's_order": {"agree": 2, "disagree": 0, "too_close_to_tell": 1}, "mean_difference": -0.0667, "mean_absolute_difference_as_percent_of_the_mean_size": 39.2, "mean_absolute_difference_in_changes_between_members_as_percent_of_their_mean_size": 2.4}}}, {"quantity": "N 1s binding energy from the clean face's vacuum level, in eV", "methods_and_checks": ["Plane-wave PAW DFT in VASP 6.6.1, as the difference of total energies with and without a core hole, corrected on a surface for the hole's periodic images. Each functional takes the same structure, which r²SCAN+rVV10 in our DFT code relaxed, mostly from a learned potential's proposal. Each element's binding energies are tied to one measured line, so the functionals' agreement on their size shows little, and it's their changes between members that test them. The runs have a frozen core, and on our test molecules r²SCAN's 2p shifts of Al, Si, P and S were on average 6 to 7% larger than all-electron PySCF's, by up to 0.6 eV, and some metals' were off by as large a share or more. A small shift whose initial- and final-state parts nearly cancel can be off by a larger one. A member with unlike atoms of an element gives the sort that its note names. Unless the quantity names an element, that atom can be of another element from one member to the next, as the one that binds comes first. Outside metals each face has its own zero, its vacuum level, so a change of binding energy between faces includes that of their potentials, and spectra wouldn't show it as it stands. Members can differ in their site and coverage, and their own records have the known errors."], "members": [{"member": "α-cristobalite SiO₂(101) with 4.9 single silanols per nm²", "note": "1s of N in C16H41HfN4, bonded to 2 C and Hf; the mean of 1 at 402.02 and 2 at 402.38 in r²SCAN; its sort is unchecked against measurements", "r²SCAN": 402.26, "HSE06": 402.3, "PBEsol": 402.42}, {"member": "hydroxylated monoclinic ZrO₂(-111), with 4.5 bridging OH per nm²", "note": "1s of N in C16H41HfN4, bonded to H, 2 C and Hf; its sort is unchecked against measurements", "r²SCAN": 404.02, "HSE06": 404.1, "PBEsol": 404.07}, {"member": "hydroxylated monoclinic HfO₂(-111), with 2.3 terminal OH and 2.3 bridging OH per nm²", "note": "1s of N in C16H41HfN4, bonded to H, 2 C and Hf; its sort is unchecked against measurements", "r²SCAN": 404.34, "HSE06": 404.39, "PBEsol": 404.35}], "agreement": {"margin": 0.1, "all methods": {"on_each_member's_sign": {"agree": 3, "disagree": 0}, "on_each_pair's_order": {"agree": 3, "disagree": 0}}, "HSE06 against r²SCAN": {"on_each_member's_sign": {"agree": 3, "disagree": 0}, "on_each_pair's_order": {"agree": 3, "disagree": 0}, "mean_difference": 0.0567, "mean_absolute_difference_as_percent_of_the_mean_size": 0.0, "mean_absolute_difference_in_changes_between_members_as_percent_of_their_mean_size": 1.9}, "PBEsol against r²SCAN": {"on_each_member's_sign": {"agree": 3, "disagree": 0}, "on_each_pair's_order": {"agree": 3, "disagree": 0}, "mean_difference": 0.0733, "mean_absolute_difference_as_percent_of_the_mean_size": 0.0, "mean_absolute_difference_in_changes_between_members_as_percent_of_their_mean_size": 7.2}}}, {"quantity": "shift from free Hf(NEt2)4's N bonded to 2 C and Hf, in eV", "methods_and_checks": ["Plane-wave PAW DFT in VASP 6.6.1, as the difference of total energies with and without a core hole, corrected on a surface for the hole's periodic images. Each functional takes the same structure, which r²SCAN+rVV10 in our DFT code relaxed, mostly from a learned potential's proposal. Each element's binding energies are tied to one measured line, so the functionals' agreement on their size shows little, and it's their changes between members that test them. The runs have a frozen core, and on our test molecules r²SCAN's 2p shifts of Al, Si, P and S were on average 6 to 7% larger than all-electron PySCF's, by up to 0.6 eV, and some metals' were off by as large a share or more. A small shift whose initial- and final-state parts nearly cancel can be off by a larger one. A member with unlike atoms of an element gives the sort that its note names. Unless the quantity names an element, that atom can be of another element from one member to the next, as the one that binds comes first. Outside metals each face has its own zero, its vacuum level, so a change of binding energy between faces includes that of their potentials, and spectra wouldn't show it as it stands. Members can differ in their site and coverage, and their own records have the known errors."], "members": [{"member": "α-cristobalite SiO₂(101) with 4.9 single silanols per nm²", "note": "1s of N in C16H41HfN4, bonded to 2 C and Hf; the mean of 1 at -0.53 and 2 at -0.16 in r²SCAN; counted from free Hf(NEt2)4's N bonded to 2 C and Hf; its sort is unchecked against measurements", "r²SCAN": -0.28, "HSE06": -0.31, "PBEsol": -0.31}, {"member": "hydroxylated monoclinic ZrO₂(-111), with 4.5 bridging OH per nm²", "note": "1s of N in C16H41HfN4, bonded to H, 2 C and Hf; counted from free Hf(NEt2)4's N bonded to 2 C and Hf; its sort is unchecked against measurements", "r²SCAN": 1.48, "HSE06": 1.48, "PBEsol": 1.34}, {"member": "hydroxylated monoclinic HfO₂(-111), with 2.3 terminal OH and 2.3 bridging OH per nm²", "note": "1s of N in C16H41HfN4, bonded to H, 2 C and Hf; counted from free Hf(NEt2)4's N bonded to 2 C and Hf; its sort is unchecked against measurements", "r²SCAN": 1.79, "HSE06": 1.77, "PBEsol": 1.62}], "agreement": {"margin": 0.1, "all methods": {"on_each_member's_sign": {"agree": 3, "disagree": 0}, "on_each_pair's_order": {"agree": 3, "disagree": 0}}, "HSE06 against r²SCAN": {"on_each_member's_sign": {"agree": 3, "disagree": 0}, "on_each_pair's_order": {"agree": 3, "disagree": 0}, "mean_difference": -0.0167, "mean_absolute_difference_as_percent_of_the_mean_size": 1.4, "mean_absolute_difference_in_changes_between_members_as_percent_of_their_mean_size": 1.4}, "PBEsol against r²SCAN": {"on_each_member's_sign": {"agree": 3, "disagree": 0}, "on_each_pair's_order": {"agree": 3, "disagree": 0}, "mean_difference": -0.113, "mean_absolute_difference_as_percent_of_the_mean_size": 9.6, "mean_absolute_difference_in_changes_between_members_as_percent_of_their_mean_size": 6.8}}}, {"quantity": "C 1s binding energy from the clean face's vacuum level, in eV", "methods_and_checks": ["Plane-wave PAW DFT in VASP 6.6.1, as the difference of total energies with and without a core hole, corrected on a surface for the hole's periodic images. Each functional takes the same structure, which r²SCAN+rVV10 in our DFT code relaxed, mostly from a learned potential's proposal. Each element's binding energies are tied to one measured line, so the functionals' agreement on their size shows little, and it's their changes between members that test them. The runs have a frozen core, and on our test molecules r²SCAN's 2p shifts of Al, Si, P and S were on average 6 to 7% larger than all-electron PySCF's, by up to 0.6 eV, and some metals' were off by as large a share or more. A small shift whose initial- and final-state parts nearly cancel can be off by a larger one. A member with unlike atoms of an element gives the sort that its note names. Unless the quantity names an element, that atom can be of another element from one member to the next, as the one that binds comes first. Outside metals each face has its own zero, its vacuum level, so a change of binding energy between faces includes that of their potentials, and spectra wouldn't show it as it stands. Members can differ in their site and coverage, and their own records have the known errors."], "members": [{"member": "α-cristobalite SiO₂(101) with 4.9 single silanols per nm²", "note": "1s of C in C16H41HfN4, bonded to 2 H, N and C; its sort is unchecked against measurements", "r²SCAN": 290.39, "HSE06": 290.42, "PBEsol": 290.38}, {"member": "hydroxylated monoclinic ZrO₂(-111), with 4.5 bridging OH per nm²", "note": "1s of C in C16H41HfN4, bonded to 2 H, N and C; its sort is unchecked against measurements", "r²SCAN": 290.3, "HSE06": 290.32, "PBEsol": 290.28}, {"member": "hydroxylated monoclinic HfO₂(-111), with 2.3 terminal OH and 2.3 bridging OH per nm²", "note": "1s of C in C16H41HfN4, bonded to 2 H, N and C; the mean of 5 at 290.24 and 3 at 290.60 in r²SCAN; its sort is unchecked against measurements", "r²SCAN": 290.37, "HSE06": 290.4, "PBEsol": 290.35}], "agreement": {"margin": 0.1, "all methods": {"on_each_member's_sign": {"agree": 3, "disagree": 0}, "on_each_pair's_order": {"agree": 0, "disagree": 0, "too_close_to_tell": 3}}, "HSE06 against r²SCAN": {"on_each_member's_sign": {"agree": 3, "disagree": 0}, "on_each_pair's_order": {"agree": 0, "disagree": 0, "too_close_to_tell": 3}, "mean_difference": 0.0267, "mean_absolute_difference_as_percent_of_the_mean_size": 0.0, "mean_absolute_difference_in_changes_between_members_as_percent_of_their_mean_size": null}, "PBEsol against r²SCAN": {"on_each_member's_sign": {"agree": 3, "disagree": 0}, "on_each_pair's_order": {"agree": 0, "disagree": 0, "too_close_to_tell": 3}, "mean_difference": -0.0167, "mean_absolute_difference_as_percent_of_the_mean_size": 0.0, "mean_absolute_difference_in_changes_between_members_as_percent_of_their_mean_size": null}}}, {"quantity": "shift from free Hf(NEt2)4's C bonded to 2 H, N and C, in eV", "methods_and_checks": ["Plane-wave PAW DFT in VASP 6.6.1, as the difference of total energies with and without a core hole, corrected on a surface for the hole's periodic images. Each functional takes the same structure, which r²SCAN+rVV10 in our DFT code relaxed, mostly from a learned potential's proposal. Each element's binding energies are tied to one measured line, so the functionals' agreement on their size shows little, and it's their changes between members that test them. The runs have a frozen core, and on our test molecules r²SCAN's 2p shifts of Al, Si, P and S were on average 6 to 7% larger than all-electron PySCF's, by up to 0.6 eV, and some metals' were off by as large a share or more. A small shift whose initial- and final-state parts nearly cancel can be off by a larger one. A member with unlike atoms of an element gives the sort that its note names. Unless the quantity names an element, that atom can be of another element from one member to the next, as the one that binds comes first. Outside metals each face has its own zero, its vacuum level, so a change of binding energy between faces includes that of their potentials, and spectra wouldn't show it as it stands. Members can differ in their site and coverage, and their own records have the known errors."], "members": [{"member": "α-cristobalite SiO₂(101) with 4.9 single silanols per nm²", "note": "1s of C in C16H41HfN4, bonded to 2 H, N and C; counted from free Hf(NEt2)4's C bonded to 2 H, N and C (the mean of 8 such atoms, at 290.67 eV in r²SCAN, which lie from 290.57 to 290.90); its sort is unchecked against measurements", "r²SCAN": -0.28, "HSE06": -0.29, "PBEsol": -0.31}, {"member": "hydroxylated monoclinic ZrO₂(-111), with 4.5 bridging OH per nm²", "note": "1s of C in C16H41HfN4, bonded to 2 H, N and C; counted from free Hf(NEt2)4's C bonded to 2 H, N and C (the mean of 8 such atoms, at 290.67 eV in r²SCAN, which lie from 290.57 to 290.90); its sort is unchecked against measurements", "r²SCAN": -0.37, "HSE06": -0.39, "PBEsol": -0.4}, {"member": "hydroxylated monoclinic HfO₂(-111), with 2.3 terminal OH and 2.3 bridging OH per nm²", "note": "1s of C in C16H41HfN4, bonded to 2 H, N and C; the mean of 5 at -0.43 and 3 at -0.07 in r²SCAN; counted from free Hf(NEt2)4's C bonded to 2 H, N and C (the mean of 8 such atoms, at 290.67 eV in r²SCAN, which lie from 290.57 to 290.90); its sort is unchecked against measurements", "r²SCAN": -0.29, "HSE06": -0.31, "PBEsol": -0.33}], "agreement": {"margin": 0.1, "all methods": {"on_each_member's_sign": {"agree": 3, "disagree": 0}, "on_each_pair's_order": {"agree": 0, "disagree": 0, "too_close_to_tell": 3}}, "HSE06 against r²SCAN": {"on_each_member's_sign": {"agree": 3, "disagree": 0}, "on_each_pair's_order": {"agree": 0, "disagree": 0, "too_close_to_tell": 3}, "mean_difference": -0.0167, "mean_absolute_difference_as_percent_of_the_mean_size": 5.3, "mean_absolute_difference_in_changes_between_members_as_percent_of_their_mean_size": null}, "PBEsol against r²SCAN": {"on_each_member's_sign": {"agree": 3, "disagree": 0}, "on_each_pair's_order": {"agree": 0, "disagree": 0, "too_close_to_tell": 3}, "mean_difference": -0.0333, "mean_absolute_difference_as_percent_of_the_mean_size": 10.6, "mean_absolute_difference_in_changes_between_members_as_percent_of_their_mean_size": null}}}, {"quantity": "shift from free Hf(NEt2)4's C bonded to 3 H and C, in eV", "methods_and_checks": ["Plane-wave PAW DFT in VASP 6.6.1, as the difference of total energies with and without a core hole, corrected on a surface for the hole's periodic images. Each functional takes the same structure, which r²SCAN+rVV10 in our DFT code relaxed, mostly from a learned potential's proposal. Each element's binding energies are tied to one measured line, so the functionals' agreement on their size shows little, and it's their changes between members that test them. The runs have a frozen core, and on our test molecules r²SCAN's 2p shifts of Al, Si, P and S were on average 6 to 7% larger than all-electron PySCF's, by up to 0.6 eV, and some metals' were off by as large a share or more. A small shift whose initial- and final-state parts nearly cancel can be off by a larger one. A member with unlike atoms of an element gives the sort that its note names. Unless the quantity names an element, that atom can be of another element from one member to the next, as the one that binds comes first. Outside metals each face has its own zero, its vacuum level, so a change of binding energy between faces includes that of their potentials, and spectra wouldn't show it as it stands. Members can differ in their site and coverage, and their own records have the known errors."], "members": [{"member": "α-cristobalite SiO₂(101) with 4.9 single silanols per nm²", "note": "1s of C in C16H41HfN4, bonded to 3 H and C; the mean of 7 at -0.20 and 1 at 0.62 in r²SCAN; counted from free Hf(NEt2)4's C bonded to 3 H and C; its sort is unchecked against measurements", "r²SCAN": -0.1, "HSE06": -0.11, "PBEsol": -0.12}, {"member": "hydroxylated monoclinic ZrO₂(-111), with 4.5 bridging OH per nm²", "note": "1s of C in C16H41HfN4, bonded to 3 H and C; counted from free Hf(NEt2)4's C bonded to 3 H and C; its sort is unchecked against measurements", "r²SCAN": -0.32, "HSE06": -0.33, "PBEsol": -0.32}, {"member": "hydroxylated monoclinic HfO₂(-111), with 2.3 terminal OH and 2.3 bridging OH per nm²", "note": "1s of C in C16H41HfN4, bonded to 3 H and C; counted from free Hf(NEt2)4's C bonded to 3 H and C; its sort is unchecked against measurements", "r²SCAN": -0.62, "HSE06": -0.63, "PBEsol": -0.66}], "agreement": {"margin": 0.1, "all methods": {"on_each_member's_sign": {"agree": 2, "disagree": 0, "too_close_to_tell": 1}, "on_each_pair's_order": {"agree": 3, "disagree": 0}}, "HSE06 against r²SCAN": {"on_each_member's_sign": {"agree": 2, "disagree": 0, "too_close_to_tell": 1}, "on_each_pair's_order": {"agree": 3, "disagree": 0}, "mean_difference": -0.01, "mean_absolute_difference_as_percent_of_the_mean_size": 2.9, "mean_absolute_difference_in_changes_between_members_as_percent_of_their_mean_size": 0.0}, "PBEsol against r²SCAN": {"on_each_member's_sign": {"agree": 2, "disagree": 0, "too_close_to_tell": 1}, "on_each_pair's_order": {"agree": 3, "disagree": 0}, "mean_difference": -0.02, "mean_absolute_difference_as_percent_of_the_mean_size": 5.8, "mean_absolute_difference_in_changes_between_members_as_percent_of_their_mean_size": 7.7}}}, {"quantity": "shift from the substrate's own line, of a surface atom that the species has changed, in eV", "methods_and_checks": ["Plane-wave PAW DFT in VASP 6.6.1, as the difference of total energies with and without a core hole, corrected on a surface for the hole's periodic images. Each functional takes the same structure, which r²SCAN+rVV10 in our DFT code relaxed, mostly from a learned potential's proposal. Each element's binding energies are tied to one measured line, so the functionals' agreement on their size shows little, and it's their changes between members that test them. The runs have a frozen core, and on our test molecules r²SCAN's 2p shifts of Al, Si, P and S were on average 6 to 7% larger than all-electron PySCF's, by up to 0.6 eV, and some metals' were off by as large a share or more. A small shift whose initial- and final-state parts nearly cancel can be off by a larger one. A member with unlike atoms of an element gives the sort that its note names. Unless the quantity names an element, that atom can be of another element from one member to the next, as the one that binds comes first. Outside metals each face has its own zero, its vacuum level, so a change of binding energy between faces includes that of their potentials, and spectra wouldn't show it as it stands. Members can differ in their site and coverage, and their own records have the known errors."], "members": [{"member": "α-cristobalite SiO₂(101) with 4.9 single silanols per nm²", "note": "1s of surface O bonded to Si, and to Hf of the species; its sort is unchecked against measurements", "r²SCAN": -2.52, "HSE06": -2.52, "PBEsol": -2.42}, {"member": "hydroxylated monoclinic ZrO₂(-111), with 4.5 bridging OH per nm²", "note": "1s of surface O bonded to H and Zr, and to Hf of the species; its sort is unchecked against measurements", "r²SCAN": 0.94, "HSE06": 0.95, "PBEsol": 0.79}, {"member": "hydroxylated monoclinic HfO₂(-111), with 2.3 terminal OH and 2.3 bridging OH per nm²", "note": "1s of surface O bonded to Hf, and to Hf of the species; its sort is unchecked against measurements", "r²SCAN": -1.24, "HSE06": -1.3, "PBEsol": -1.22}], "agreement": {"margin": 0.1, "all methods": {"on_each_member's_sign": {"agree": 3, "disagree": 0}, "on_each_pair's_order": {"agree": 3, "disagree": 0}}, "HSE06 against r²SCAN": {"on_each_member's_sign": {"agree": 3, "disagree": 0}, "on_each_pair's_order": {"agree": 3, "disagree": 0}, "mean_difference": -0.0167, "mean_absolute_difference_as_percent_of_the_mean_size": 1.5, "mean_absolute_difference_in_changes_between_members_as_percent_of_their_mean_size": 2.0}, "PBEsol against r²SCAN": {"on_each_member's_sign": {"agree": 3, "disagree": 0}, "on_each_pair's_order": {"agree": 3, "disagree": 0}, "mean_difference": -0.01, "mean_absolute_difference_as_percent_of_the_mean_size": 5.7, "mean_absolute_difference_in_changes_between_members_as_percent_of_their_mean_size": 7.2}}}]}